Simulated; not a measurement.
{"formula": "As2TeSe6", "space_group": "C2/m", "property": "lattice thermal conductivity", "of": {"temperature_K": 600}, "method": {"name": "the phonons' Boltzmann equation with three-phonon, four-phonon and isotope scattering but none by electrons, and wave-like tunnelling between branches, on forces from r²SCAN+rVV10", "program": "The DFT code, phono3py 4.13 and FourPhonon 1.3, with our own scripts for the force constants", "known_error": "In our tests near 300 K, some in PBEsol, crystals that were too anharmonic for this method or had imaginary modes came out at 0.3 to 4 times the measured value."}, "notes": ["The crystal is taken as perfectly ordered, and any mixing of its elements on one kind of site, as in a solid solution, would usually lower the conductivity, and greatly if their masses differ widely.", "An element's sites are numbered in the order in which the structure lists them.", "The supercells' electrons are smeared by 0.2 eV, which weakens any anomaly that comes from the Fermi surface.", "Wavevectors q are in the reciprocal axes of the conventional cell.", "The values leave out spin–orbit coupling."], "caution": "Some of these results are doubtful; see the notes after them.", "structure": {"cell": {"a": 16.197, "b": 3.712, "c": 7.489, "beta": 103.82}, "sites": [["As", "4i", 0.3286, 0, 0.6611], ["Te", "2a", 0, 0, 0], ["Se", "4i", 0.1662, 0, 0.5869], ["Se", "4i", 0.1763, 0, 0.0881], ["Se", "4i", 0.4977, 0, 0.2709]], "relaxed_in": "r²SCAN+rVV10", "starting_structure": "a calculated one from the Alexandria database"}, "values": {"conductivity_W_per_m_K": null}, "ground_state": {"method": "r²SCAN+rVV10", "program": "dft", "energy_above_hull_meV_per_atom": 80, "magnetic_order": "none"}, "notes_on_the_results": {"notes": ["The conductivity isn't settled, since at 600 K the calculated widths of its phonons are on average 10.1% of their frequencies, and we trust this perturbation theory only up to 8%. The fitted force constants give no imaginary phonon.", "The solution itself came to 1.33 W/(m K), as a mean over directions. That and the figures below may be far off, and count as no values. In our tests, crystals that were too anharmonic mostly came out at 0.4 to 0.9 times their measured conductivities, but CuI at 4 times. The force constants were fitted to the forces in 158 randomly displaced supercells, without the long-range forces of Born charges, which need a gap.", "By direction, the solution came to 1.05 W/(m K) along a, 1.84 along b and 0.85 along c, and its principal values are 0.52, 1.65 and 1.84. The lowest lies 33° from c. Across weak bonds the value is the least sure: in three layered crystals, other random supercells moved it by 11 to 24%, and the ratio of the best direction to the worst by up to 37%.", "In r²SCAN+rVV10 the crystal has no gap, or one of under 0.1 eV. Heat that electrons carry, which is most of a good metal's, is left out, and so is their scattering of phonons. In our test, InAs, InSb and black phosphorus, whose calculated gaps are under 0.1 eV, came within 13% of their measured conductivities. Cu, TiC and θ-TaN came within 15% of the lattice's part in published calculations that have that scattering, but W was 4 times as high. Al was about 2 to 3.5 times as high as published even without it. TiN, HfN, TaC and NbC, which were checked for their high values, were 4 to 9 times as high as published lattice parts.", "The heat capacity is 1.69 MJ/(m³ K). In displacements as large as classical thermal motion's, the cubic forces are 25% of the harmonic ones. The strongest bonds set that figure, which says little of a loosely held atom. Over all the modes, most of which carry little heat, the phonons' widths are on average 10.1% of their frequencies. Four-phonon collisions make 10% of the scattering of those that carry the heat.", "Half of the heat is carried by phonons below 36 cm⁻¹, and nine tenths below 83, in a spectrum that reaches 265. Half is carried by free paths of over 11 nm, in modes that hold 1.6% of the heat capacity. Half is carried by phonons that are faster than 1.9 km/s, and half by those that live longer than 5.5 ps. These medians follow whichever modes still carry the heat, so more scattering can raise them. Those figures are of the mean over directions. In the worst one, half of the heat is carried by modes that hold 0.18% of the heat capacity, and the carriers' velocities have a median component that way of 1.1 km/s, and their lifetimes a median of 14 ps. In the best, those are 1.5%, 1.6 km/s and 4.3 ps.", "By frequency, in steps of 20 cm⁻¹ from zero, the shares of the heat are 22, 36, 25, 8, 2, 2 and 3%, with 4% above 140. By branch, counted from the lowest at each wavevector, the first 6 carry 24, 28, 21, 8, 5 and 2%, and the other 21 together 12%.", "These are the 8 modes with the largest shares of the heat on this mesh of 918 wavevectors, each with its number of equivalent wavevectors, its frequency, speed and lifetime, and their joint share: branch 3 at q = (0, 0, 1/9), ×2, 17 cm⁻¹, 3.7 km/s, 22 ps, 1.8%; branch 3 at q = (1/3, 1/17, −1/9), ×4, 28 cm⁻¹, 3.3 km/s, 11 ps, 1.6%; branch 2 at q = (0, 1/17, 0), ×2, 12 cm⁻¹, 2.3 km/s, 41 ps, 1.4%; branch 1 at q = (0, 0, 1/9), ×2, 7 cm⁻¹, 1.9 km/s, 62 ps, 1.3%; branch 2 at q = (0, 1/17, 1/9), ×4, 16 cm⁻¹, 2.2 km/s, 24 ps, 1.3%; branch 3 at q = (1/3, 1/17, 0), ×4, 32 cm⁻¹, 3.5 km/s, 7.2 ps, 1.2%; branch 3 at q = (0, 1/17, 1/9), ×4, 25 cm⁻¹, 3.6 km/s, 8.1 ps, 1.2%; branch 1 at q = (1/3, 0, 0), ×2, 13 cm⁻¹, 1.9 km/s, 35 ps, 1.1%. The modes nearest Γ also stand for the longer waves that the mesh misses, so their shares, and those of the lowest frequencies, depend on the mesh.", "It would be 11% higher without four-phonon scattering, the same with one isotope of each element, and 1% lower by relaxation times, which treat every collision as resisting the flow. Tunnelling between modes gives 20% of it, or 0.27 W/(m K), which is left out of the shares of the heat above. Our own correction for the longest sound waves, which phono3py's mesh samples poorly, gives 8% of the conductivity. In grains of 100 nm, whose walls scatter every phonon, it is 1.16 W/(m K), or 87% as much. That includes 0.27 W/(m K) of tunnelling, which was calculated again with the walls' scattering added to the modes' widths. Of the heat in those grains, tunnelling aside, half is carried below 40 cm⁻¹ and nine tenths below 99, and the lowest three branches carry 69%. With tunnelling, the conductivity within such a grain is 0.86 W/(m K) along a, 1.64 along b and 0.72 along c. Tunnelling isn't calculated again for the mean values without four-phonon scattering and with one isotope of each element, but is held at 0.27 W/(m K).", "By the fitted force constants, the lowest optical mode at Γ is 53 cm⁻¹, with 58% of its kinetic energy on Se (28% on Se3 and 15% on Se2), 29% on Te and 12% on As; and the lowest mode of the waves that double the cell, at q = (1, 0, 1/2), is 22 cm⁻¹, with 60% of its kinetic energy on Se (21% on Se2 and 20% on Se1), 22% on As and 18% on Te. Under 40 cm⁻¹ the fit can be off by tens of cm⁻¹, and can hide a weak instability. A mode can be low because its atoms are heavy, so these shares needn't show which atom is held most loosely.", "At 600 K its phonons are strongly damped. Heat then also shifts their frequencies, which is left out, and can change the value by a third or more.", "A separate calculation of its harmonic spectrum, by frozen waves, found no imaginary mode at its own wavevectors."]}, "run_times": {"this_property": ["Drawing of randomly displaced supercells: 2 s on 4 vCPUs (AMD EPYC).", "r²SCAN+rVV10 single point, 162 runs: from 17 s (27 atoms, 3×3×3 k-mesh) to 96 s (45 atoms, 48 k-points) on 16 vCPUs, summing to 95 min.", "phono3py and FourPhonon, phonon Boltzmann transport with three-phonon scattering and randomly sampled four-phonon processes, after a fit of force constants to given forces (9 atoms, 918 three-phonon q-points): 4.0 min on 16 vCPUs (Intel Xeon).", "Together these used 26 vCPU-hours."]}}